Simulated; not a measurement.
{"formula": "Ta2As", "space_group": "Pnnm", "property": "surface energy and work function", "of": {"face": "(1 0 0)", "termination": "half a plane of As, with TaAs at 0.70 Å beneath it as cut"}, "method": {"name": "r²SCAN on a slab", "program": "dft", "known_error": "In our r²SCAN tests, work functions were 0.2 eV too low on average and up to 0.7 (37 faces of 16 crystals), and five elements' mean surface energies within 21% of measurement; compounds' are untested."}, "notes": ["The surface stress is rough: in our test on one face of a metal, it went from 0.8 to 1.9 N/m with the mesh and the thickness.", "The cut leaves half of one plane on each side, and a face that ends in a whole plane can have very different values.", "The cut breaks 25.3 Ta–As (2.58 to 3.09 Å) and 23.3 Ta–Ta (3.19 to 3.56 Å) bonds per nm², for the two new faces together.", "The slab is bare and stoichiometric. A learned potential (PET-OMat) chose its cut and starting positions, from which r²SCAN relaxed it. A reconstruction may have been missed, and no other thickness was tried.", "The values leave out spin–orbit coupling."], "values": {"surface_energy_J_per_m2": 1.54, "work_function_eV": 4.39, "tensile_surface_stress_averaged_over_directions_N_per_m": 2.2, "outer_atoms_move_out_from_slab_middle_A": {"As": {"least": -0.13, "greatest": 0.03}}}, "structure": {"cell": {"a": 11.883, "b": 14.802, "c": 3.476}, "sites": [["Ta", "4g", 0.0274, 0.1099, 0], ["Ta", "4g", 0.0873, 0.5792, 0], ["Ta", "4g", 0.307, 0.7034, 0], ["Ta", "4g", 0.3585, 0.4776, 0], ["Ta", "4g", 0.386, 0.9279, 0], ["Ta", "4g", 0.4173, 0.2432, 0], ["As", "4g", 0.0768, 0.2962, 0], ["As", "4g", 0.1891, 0.8494, 0], ["As", "4g", 0.2524, 0.0816, 0]], "relaxed_in": "r²SCAN", "starting_structure": "a calculated one from the Materials Project", "slab": {"atoms": 72, "thickness_A": 11.9, "surface_cell": {"a": 6.95, "b": 14.8, "gamma": 90.0}}}, "ground_state": {"method": "r²SCAN", "program": "dft", "energy_above_hull_meV_per_atom": 11, "magnetic_order": "none"}, "notes_on_the_results": {"notes": ["Another cut of this face gives 1.7 J/m², as the mean of its two sides.", "Another cut of this face gives 1.6 J/m²."]}, "run_times": {"this_property": ["The learned potential PET-OMat, first guess at the structure, which DFT may not use (36 atoms): 10 s on 4 vCPUs (AMD EPYC).", "The learned potential PET-OMat, screening and relaxations of candidate slabs, 4 runs: from 74 s (at most 112 atoms, 1 face) to 6.5 min (at most 112 atoms, 10 faces) on 16 vCPUs (AMD EPYC), summing to 12 min.", "r²SCAN relaxation in a fixed cell, 5 runs (cell with vacuum): from 80 s (36 atoms, 44 k-points, 6 steps) to 8.4 min (72 atoms, 22 k-points, 6 steps) on 16 vCPUs, summing to 17 min.", "r²SCAN single point, 9 runs: from 40 s (36 atoms, 80 k-points, cell with vacuum) to 4.0 min (72 atoms, 32 k-points, cell with vacuum) on 16 vCPUs, summing to 19 min.", "Together these used 13 vCPU-hours.", "These runs were for 5 cuts of its faces together."]}}